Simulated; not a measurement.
{"formula": "C12H10Cl3N2Sb", "space_group": "P-1", "property": "band gap under pressure", "method": {"name": "r²SCAN+rVV10, from cells of slightly less and more volume with the shape and atoms relaxed, at 0 K", "program": "dft", "known_error": "In our tests of r²SCAN on nine mostly stiff crystals without moments, the gap's dE/d ln V was on average 1.0 eV from the measured one and its dE/dP 7 meV per GPa, though a soft crystal's error per GPa can be many times that."}, "notes": ["Its molecules, chains or layers are only weakly bound to one another, so the modulus, and any slope per GPa, is rough.", "The slopes leave out spin–orbit coupling, which can change them.", "The remaining notes are on the crystal's structure and ground state.", "The gap in r²SCAN+rVV10 is typically 20 to 30% too narrow, by our tests."], "caution": "Some of these results are doubtful; see the notes after them.", "structure": {"cell": {"a": 8.879, "b": 8.995, "c": 9.318, "alpha": 79.52, "beta": 68.19, "gamma": 75.48}, "sites": [["N", "2i", 0.0794, 0.1264, 0.2121], ["N", "2i", 0.2666, 0.2389, 0.7236], ["H", "2i", 0.0843, 0.6936, 0.8553], ["H", "2i", 0.074, 0.506, 0.1293], ["H", "2i", 0.1635, 0.4065, 0.5852], ["H", "2i", 0.2548, 0.9595, 0.2775], ["H", "2i", 0.3139, 0.6025, 0.5921], ["H", "2i", 0.3081, 0.5733, 0.1482], ["H", "2i", 0.3802, 0.085, 0.864], ["H", "2i", 0.4248, 0.1412, 0.2705], ["H", "2i", 0.455, 0.737, 0.1216], ["H", "2i", 0.4922, 0.6796, 0.685], ["C", "2i", 0.0294, 0.2763, 0.1711], ["C", "2i", 0.1178, 0.3857, 0.1628], ["C", "2i", 0.2202, 0.0814, 0.2444], ["C", "2i", 0.249, 0.3803, 0.6487], ["C", "2i", 0.2625, 0.3418, 0.201], ["C", "2i", 0.3138, 0.1843, 0.2408], ["C", "2i", 0.3335, 0.4884, 0.6528], ["C", "2i", 0.3495, 0.4591, 0.1993], ["C", "2i", 0.3719, 0.2004, 0.8034], ["C", "2i", 0.4434, 0.4504, 0.7358], ["C", "2i", 0.4627, 0.3007, 0.8114], ["C", "2i", 0.47, 0.434, 0.2608], ["Sb", "2i", 0.0799, 0.0542, 0.7772], ["Cl", "2i", 0.0406, 0.773, 0.4033], ["Cl", "2i", 0.2371, 0.8237, 0.9796], ["Cl", "2i", 0.3023, 0.9173, 0.5708]], "relaxed_in": "r²SCAN+rVV10", "starting_structure": "a measured one from the Crystallography Open Database"}, "values": {"gap_slope_with_pressure_meV_per_GPa": -69.1, "gap_slope_with_log_volume_eV": 0.9, "least_direct_gap_slope_with_log_volume_eV": 0.8, "hydrostatic_bulk_modulus_GPa": 13.1}, "ground_state": {"method": "r²SCAN+rVV10", "program": "dft", "energy_above_hull_meV_per_atom": 225, "band_gap_eV": 1.95, "band_gap_with_spin_orbit_eV": 1.94, "magnetic_order": "none"}, "notes_on_the_results": {"notes": ["With 2% less and more volume (steps of 0.02 in ln V), and the shape and atoms relaxed, the pressure changes by +0.28 and −0.24 GPa, which is a bulk modulus of 13.1 GPa. Each 1% of volume changes a by 0.16%, b by 0.19% and c by 0.55%, and the angles too.", "The r²SCAN+rVV10 gap changes by −19 meV when squeezed and by +17 meV when stretched, so dE/d ln V is 0.90 eV and dE/dP is −69.1 meV per GPa.", "The least direct gap changes by −17 meV when squeezed and by +15 meV when stretched, so its dE/d ln V is 0.80 eV and its dE/dP is −60.9 meV per GPa.", "A slope of under 1 eV in the volume is within the method's error, so even its sign is unsure."]}, "run_times": {"this_property": ["r²SCAN+rVV10 relaxation in a fixed cell, 11 runs (56 atoms, 80 k-points): from 37 s (1 step) to 2.8 min (10 steps) on 16 vCPUs (AMD EPYC), summing to 18 min.", "r²SCAN+rVV10 single point with band energies, 3 runs (56 atoms, bands at 65 k-points): from 19 s (18 k-points) to 33 s (3×3×3 k-mesh) on 16 vCPUs (AMD EPYC), summing to 76 s.", "Together these used 5.0 vCPU-hours."]}}